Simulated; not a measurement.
{"material": "amorphous SiO₂/largely crystalline HfO₂ with an oxide layer of 75% Be and 25% Ge", "family": "dipole layers between amorphous silica and largely crystalline hafnia", "design": {"dopant": "Be", "codopant": "Ge", "share": 25}, "added_cations_1e14_per_cm2": {"Be": 5.44, "Ge": 1.81}, "method": "Learned potentials made this structure. NEP89 quenched the two films, and PET-MAD relaxed them, and then, with every mass set to 25 u, melted the middle of the stack at 5000 K, held it at 3200 K for 4.5 ps, cooled it to 1400 K in 9 ps and then to 100 K, and relaxed it. r²SCAN at 500 eV (PAW, Γ point, dipole correction) then relaxed it for up to 12 steps, towards 0.12 eV/Å. Atoms tagged 0 stayed where the potentials put them, and those tagged 2 moved as one body. The undoped stacks' and crystalline oxides' values were calculated beforehand in the DFT code, with the same PAW files. A threshold shift is the vacuum step of a blank, which is the same stack with a layer of HfO₂, less this stack's.", "check_against_measurements": "This method missed its check: for six elements, differences between mean shifts were 0.32 V off, where 0.25 was allowed and predicting no change gives 0.44. That supports a large change's direction, and not its size. The other quantities are unchecked. No measured shift was compared for Be. No measured shift was compared for Ge.", "limits": "There is no silicon channel, gate metal or fixed charge, and the layer was put at the interface by hand. The potentials have no explicit long-range electrostatics. PET-MAD's energies favour large dipoles more than r²SCAN's do, so it probably exaggerates differences between layers. The slab's free faces can set its gap. The melt's height is fixed by an assumed volume for each oxide, which the added thickness mostly repeats.", "note": "This is one small glass. Its step scatters from glass to glass by 0.6 to 1.2 V, depending on the layer, so only the mean of many is a prediction. A state's shares are as the DFT code divides it among the atoms, and another division would give other shares.", "zero_of_the_shifts": "The blank only adds HfO₂ to HfO₂, which should shift nothing, yet its vacuum step lies 0.26 ± 0.05 V from that of the stack with no layer, for an unknown cause. So the zero of these shifts is unsure by about that much, and those from the blank were mostly more negative than the measured ones.", "threshold_shift_of_all_cells_V": {"mean": 0.095, "standard_error": 0.079, "cells": 124, "mean_from_the_stack_with_no_layer": 0.355}, "r2SCAN": {"vacuum_step_hafnia_less_silica_eV": -1.72, "slab_gap_eV": 4.009, "highest_filled_state_shares": {"O": 0.95, "Si": 0.02, "Hf": 0.01, "Be": 0.02, "Ge": 0.0}, "lowest_empty_state_shares": {"O": 0.4, "Si": 0.0, "Hf": 0.58, "Be": 0.0, "Ge": 0.01}, "threshold_shift_V": 0.176, "largest_force_left_eV_per_angstrom": 0.059, "dopants": {"Be": {"effective_coordination_number": 3.04, "oxygen_bond_angstrom": 1.572, "share_of_its_oxygens_on_Si": 0.39, "share_of_its_oxygens_on_Hf": 0.56}, "Ge": {"effective_coordination_number": 3.94, "oxygen_bond_angstrom": 1.757, "share_of_its_oxygens_on_Si": 0.29, "share_of_its_oxygens_on_Hf": 0.43}}, "Si_O_Si_bridges": 41, "oxygens_on_one_Si": 14, "O_O_bonds": 0}, "structure_from_the_learned_potentials": {"cell_angstrom": [10.5, 10.5, 28.0], "elements": "O Si Si Si O O O Si O O O O O O O Si O O Si Si O O Si O O Si O O Si O Si O Si O Si O O O Si O O O O O Si Si O O O Si O O O O Si O O Si O O O O O Si O Si O Si Si Si O O O O O Hf O Hf O O Hf Hf Hf Hf Hf O O O Hf O O O O Hf O Hf O O O O O O O O O O O O O Hf O Hf Hf O Hf Hf O O O O Hf Hf O O O Hf O O Hf O Hf Hf Hf O O O Hf O O O O Hf O O Be O Be O Ge O O O O O Be Ge Be Be Be O O O", "tags": "111010100110101011000100100011101000011111101111011010101000010100111010111121111111212121222221221212221222122122211111211122211122221122122121111111111111111111", "positions_angstrom": [[10.237, 9.246, 13.086], [6.076, 8.369, 10.22], [3.12, 7.964, 10.407], [6.634, 8.382, 7.475], [5.81, 1.809, 12.943], [3.826, 2.789, 8.79], [7.929, 2.493, 11.846], [9.465, 2.589, 8.242], [0.504, 2.255, 7.779], [8.595, 7.183, 12.892], [1.914, 7.752, 9.352], [0.215, 10.23, 7.736], [2.73, 9.31, 11.24], [9.564, 5.928, 6.055], [6.144, 9.243, 11.516], [0.152, 10.073, 6.101], [3.176, 4.006, 10.956], [6.31, 4.578, 11.843], [8.408, 1.641, 5.806], [4.251, 2.934, 7.25], [5.741, 6.997, 7.477], [4.455, 10.036, 13.509], [5.97, 5.375, 7.398], [7.142, 5.053, 6.334], [6.732, 6.855, 10.446], [5.689, 0.572, 6.068], [8.088, 7.968, 6.931], [10.138, 7.206, 8.366], [2.238, 0.344, 11.181], [0.791, 6.919, 13.05], [6.981, 5.285, 10.332], [8.391, 1.663, 7.44], [3.955, 2.738, 10.357], [6.766, 9.087, 8.917], [2.854, 0.858, 6.113], [1.548, 0.157, 5.441], [4.211, 0.313, 5.398], [1.25, 0.706, 9.952], [0.512, 7.013, 9.742], [1.987, 9.518, 14.709], [4.539, 8.173, 9.711], [2.931, 8.17, 17.092], [3.247, 6.617, 11.299], [4.683, 4.481, 6.951], [10.071, 7.732, 12.494], [7.324, 3.669, 15.736], [6.221, 6.577, 13.806], [9.506, 2.484, 9.849], [3.076, 2.492, 6.188], [9.146, 3.342, 11.173], [1.028, 5.574, 10.484], [6.43, 4.784, 8.833], [10.139, 7.787, 10.861], [9.149, 4.119, 7.846], [7.573, 7.567, 14.117], [2.651, 0.53, 7.724], [8.693, 2.936, 15.288], [9.586, 7.378, 6.832], [9.504, 0.503, 5.407], [8.792, 3.213, 5.407], [6.974, 1.133, 5.217], [5.566, 2.67, 10.523], [6.045, 9.573, 6.562], [6.382, 2.838, 11.885], [5.433, 1.809, 7.104], [8.686, 4.574, 6.352], [1.51, 0.624, 12.594], [0.834, 10.193, 13.756], [2.333, 5.287, 11.513], [1.196, 0.878, 8.358], [10.216, 3.37, 12.383], [10.424, 8.464, 5.935], [8.273, 2.536, 19.102], [10.034, 1.004, 17.577], [3.019, 0.551, 17.157], [10.296, 2.645, 14.293], [10.149, 1.366, 20.968], [3.433, 4.083, 18.732], [4.721, 7.974, 19.12], [8.266, 5.354, 19.202], [4.838, 1.526, 17.295], [1.39, 1.706, 17.45], [10.095, 9.506, 18.629], [4.604, 6.828, 17.296], [6.649, 5.145, 22.356], [1.13, 3.108, 15.705], [4.9, 9.097, 22.721], [4.984, 2.674, 19.112], [4.9, 7.729, 21.25], [7.688, 4.863, 16.797], [3.145, 3.894, 20.77], [6.649, 6.613, 20.962], [10.152, 3.894, 20.773], [10.148, 5.143, 22.359], [3.147, 1.365, 20.965], [8.549, 6.686, 17.413], [4.896, 3.848, 22.721], [1.402, 9.094, 22.722], [8.508, 8.016, 19.129], [10.148, 6.613, 20.966], [5.382, 0.878, 15.542], [1.401, 3.847, 22.733], [1.398, 1.036, 22.783], [8.399, 1.04, 22.782], [6.605, 7.459, 17.491], [8.395, 6.292, 22.78], [6.656, 3.892, 20.773], [4.9, 1.038, 22.775], [2.817, 5.781, 18.007], [4.9, 2.479, 21.249], [6.656, 9.142, 20.767], [2.862, 4.216, 15.134], [1.398, 7.728, 21.248], [1.398, 6.29, 22.78], [8.4, 7.73, 21.248], [1.27, 6.868, 17.261], [5.209, 5.166, 18.432], [4.881, 8.111, 15.567], [8.102, 10.407, 18.467], [1.374, 8.019, 19.133], [10.149, 10.39, 22.353], [3.058, 9.444, 18.631], [1.363, 0.047, 18.877], [1.674, 2.86, 19.012], [3.151, 6.614, 20.966], [6.651, 10.394, 22.352], [10.151, 9.143, 20.766], [6.569, 4.038, 14.381], [6.628, 9.052, 18.718], [6.51, 2.79, 16.884], [1.398, 2.481, 21.257], [8.401, 2.483, 21.255], [3.148, 10.39, 22.352], [8.404, 3.848, 22.732], [10.403, 5.636, 18.092], [10.159, 8.18, 17.117], [3.148, 5.143, 22.357], [6.653, 1.365, 20.962], [0.048, 0.767, 14.663], [4.901, 6.29, 22.783], [8.402, 9.097, 22.723], [6.896, 4.01, 18.647], [3.148, 9.142, 20.765], [3.397, 7.253, 13.828], [1.921, 6.442, 13.917], [2.33, 4.962, 13.162], [6.428, 5.136, 13.374], [3.43, 2.508, 14.168], [4.618, 1.272, 14.061], [8.316, 7.118, 15.47], [1.653, 5.933, 15.469], [4.387, 5.53, 15.605], [5.108, 10.383, 18.425], [8.498, 4.759, 10.613], [9.764, 5.042, 19.405], [3.589, 8.82, 14.565], [6.038, 9.477, 12.975], [8.688, 1.329, 18.261], [4.786, 6.732, 14.581], [3.444, 3.125, 16.93], [3.464, 1.377, 11.069], [7.025, 9.058, 14.014]]}, "structure_after_r2SCAN": {"cell_angstrom": [10.5, 10.5, 28.0], "elements": "O Si Si Si O O O Si O O O O O O O Si O O Si Si O O Si O O Si O O Si O Si O Si O Si O O O Si O O O O O Si Si O O O Si O O O O Si O O Si O O O O O Si O Si O Si Si Si O O O O O Hf O Hf O O Hf Hf Hf Hf Hf O O O Hf O O O O Hf O Hf O O O O O O O O O O O O O Hf O Hf Hf O Hf Hf O O O O Hf Hf O O O Hf O O Hf O Hf Hf Hf O O O Hf O O O O Hf O O Be O Be O Ge O O O O O Be Ge Be Be Be O O O", "tags": "111010100110101011000100100011101000011111101111011010101000010100111010111121111111212121222221221212221222122122211111211122211122221122122121111111111111111111", "positions_angstrom": [[9.976, 9.577, 12.889], [5.932, 8.502, 10.179], [3.048, 8.146, 10.393], [6.634, 8.382, 7.475], [5.777, 2.085, 13.071], [3.826, 2.789, 8.79], [7.868, 2.771, 11.907], [9.465, 2.589, 8.242], [0.504, 2.255, 7.779], [8.246, 7.593, 12.746], [1.796, 7.974, 9.399], [0.215, 10.23, 7.736], [2.676, 9.448, 11.306], [9.564, 5.928, 6.055], [5.886, 9.433, 11.442], [0.152, 10.073, 6.101], [3.086, 4.134, 10.931], [6.207, 4.821, 11.797], [8.408, 1.641, 5.806], [4.251, 2.934, 7.25], [5.741, 6.997, 7.477], [4.153, 10.465, 13.438], [5.97, 5.375, 7.398], [7.142, 5.053, 6.334], [6.543, 6.976, 10.41], [5.689, 0.572, 6.068], [8.088, 7.968, 6.931], [10.138, 7.206, 8.366], [2.182, 0.482, 11.205], [0.375, 7.165, 13.103], [6.894, 5.431, 10.296], [8.391, 1.663, 7.44], [3.899, 2.856, 10.364], [6.766, 9.087, 8.917], [2.854, 0.858, 6.113], [1.548, 0.157, 5.441], [4.211, 0.313, 5.398], [1.22, 0.758, 9.943], [0.429, 7.174, 9.763], [1.597, 9.878, 14.656], [4.413, 8.364, 9.595], [2.591, 8.777, 16.936], [3.234, 6.759, 11.217], [4.683, 4.481, 6.951], [9.773, 8.029, 12.406], [7.005, 4.208, 15.65], [5.886, 7.013, 13.657], [9.428, 2.575, 9.863], [3.076, 2.492, 6.188], [9.074, 3.543, 11.112], [0.96, 5.758, 10.489], [6.43, 4.784, 8.833], [9.96, 7.951, 10.79], [9.149, 4.119, 7.846], [7.238, 8.012, 13.972], [2.651, 0.53, 7.724], [8.385, 3.481, 15.231], [9.586, 7.378, 6.832], [9.504, 0.503, 5.407], [8.792, 3.213, 5.407], [6.974, 1.133, 5.217], [5.496, 2.828, 10.615], [6.045, 9.573, 6.562], [6.308, 3.092, 11.963], [5.433, 1.809, 7.104], [8.686, 4.574, 6.352], [1.369, 0.873, 12.534], [0.501, 10.548, 13.629], [2.282, 5.458, 11.445], [1.196, 0.878, 8.358], [10.159, 3.674, 12.299], [10.424, 8.464, 5.935], [7.914, 3.179, 18.969], [9.665, 1.642, 17.438], [2.653, 1.148, 17.053], [9.953, 3.044, 14.204], [9.769, 2.065, 20.836], [3.058, 4.733, 18.624], [4.353, 8.616, 18.978], [7.892, 5.992, 19.065], [4.464, 2.115, 17.224], [1.037, 2.318, 17.382], [9.718, 10.136, 18.476], [4.263, 7.424, 17.18], [6.269, 5.844, 22.224], [0.842, 3.509, 15.53], [4.52, 9.796, 22.589], [4.615, 3.328, 19.001], [4.521, 8.428, 21.118], [7.333, 5.432, 16.687], [2.765, 4.593, 20.639], [6.269, 7.312, 20.83], [9.772, 4.593, 20.642], [9.769, 5.842, 22.227], [2.767, 2.064, 20.833], [8.184, 7.294, 17.292], [4.516, 4.546, 22.589], [1.022, 9.792, 22.59], [8.138, 8.677, 19.0], [9.768, 7.312, 20.834], [5.086, 1.195, 15.614], [1.021, 4.546, 22.601], [1.018, 1.735, 22.651], [8.019, 1.739, 22.65], [6.258, 8.091, 17.373], [8.015, 6.99, 22.648], [6.276, 4.591, 20.641], [4.52, 1.737, 22.643], [2.457, 6.449, 17.954], [4.52, 3.178, 21.118], [6.276, 9.841, 20.635], [2.609, 4.664, 15.046], [1.018, 8.427, 21.116], [1.018, 6.989, 22.648], [8.02, 8.429, 21.116], [0.919, 7.465, 17.104], [4.843, 5.79, 18.317], [4.549, 8.56, 15.411], [7.713, 11.059, 18.306], [0.999, 8.672, 18.98], [9.769, 11.089, 22.222], [2.681, 10.055, 18.493], [0.985, 0.682, 18.761], [1.281, 3.526, 18.909], [2.771, 7.313, 20.834], [6.271, 11.092, 22.22], [9.771, 9.842, 20.634], [6.242, 4.503, 14.286], [6.26, 9.705, 18.581], [6.127, 3.361, 16.769], [1.018, 3.18, 21.125], [8.021, 3.182, 21.123], [2.768, 11.089, 22.22], [8.024, 4.547, 22.6], [10.058, 6.255, 17.973], [9.791, 8.783, 16.978], [2.768, 5.841, 22.225], [6.273, 2.063, 20.831], [-0.355, 1.146, 14.439], [4.521, 6.989, 22.651], [8.023, 9.796, 22.592], [6.517, 4.631, 18.516], [2.768, 9.841, 20.634], [3.053, 7.687, 13.694], [1.632, 6.83, 13.828], [2.154, 5.308, 13.091], [6.141, 5.564, 13.247], [3.338, 2.949, 14.175], [4.449, 1.642, 14.086], [7.985, 7.583, 15.328], [1.391, 6.377, 15.407], [4.089, 6.013, 15.526], [4.712, 11.038, 18.418], [8.428, 4.953, 10.56], [9.381, 5.638, 19.253], [3.224, 9.251, 14.452], [5.738, 9.866, 12.852], [8.314, 1.971, 18.112], [4.462, 7.169, 14.461], [3.051, 3.697, 16.879], [3.406, 1.515, 11.098], [6.723, 9.514, 13.913]]}, "run_times": ["melt and quench of 2 cells with the learned potential PET-MAD, 64 runs (162 atoms): 2,275 to 5,627 s each on 4 vCPUs (AMD EPYC, Intel Xeon).", "r²SCAN relaxation, 128 runs (162 atoms): 109 to 960 s each on 16 vCPUs (AMD EPYC, Intel Xeon).", "HSE06 single point, 4 runs (162 atoms): 334 to 816 s each on 16 vCPUs (AMD EPYC, Intel Xeon)."]}